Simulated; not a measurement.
{"formula": "LaRu4As12", "space_group": "Im-3", "property": "phonon spectrum", "method": {"name": "harmonic phonons by finite displacements in r²SCAN", "program": "The DFT code for the forces and phonopy 4.13 for the interpolation, with our own scripts for the force constants and sums", "known_error": "In our tests on crystals that r²SCAN makes metals without moments, the entropy at 298 K was typically 2% from the measured one and at worst 13% too low (13 crystals), the highest optical frequency at Γ, without any longitudinal shift, typically 4% and at worst 14% (14), and the zone's boundary wasn't tested."}, "notes": ["The force constants are from frozen waves at 3 distinct wavevectors, on a superlattice that is at least 14 Å across.", "The electrons are smeared by 0.15 eV, which weakens any anomaly that comes from the Fermi surface.", "The sums over the modes are given whether or not the crystal survives to each temperature, and leave out anharmonicity, thermal expansion and the electrons' part.", "The k-points can move a metal's low modes far: in our tests a denser mesh raised one by half in one metal, and made a large imaginary one real in another.", "An instability that the Fermi surface causes between the calculated wavevectors could be missed, as could a weak one to a uniform strain.", "The Debye temperature is that of a Debye spectrum with the same mean frequency, and can lie far from the usual one, which rests on the sound waves.", "The dispersion's lines are in the reciprocal axes of the conventional cell, and run from Γ up to the wave that doubles the primitive cell. A point with * is interpolated, which is least sure for the lowest branches, and can make a real mode imaginary."], "values": {"has_imaginary_modes": false, "highest_frequency_cm-1": 288, "optical_frequencies_at_gamma_cm-1": [69, 69, 69, 123, 123, 123, 125, 137, 137, 137, 155, 155, 155, 166, 166, 166, 166, 166, 193, 193, 193, 195, 195, 206, 206, 206, 214, 214, 214, 214, 231, 231, 231, 236, 236, 236, 237, 241, 241, 241, 254, 254, 254, 256, 256, 260, 260, 260], "frequencies_at_zone_boundary_cm-1": {"N": [58, 70, 76, 86, 87, 96, 102, 115, 116, 131, 132, 140, 140, 141, 145, 153, 154, 163, 164, 166, 171, 176, 179, 193, 198, 202, 202, 205, 205, 209, 216, 220, 220, 221, 222, 229, 229, 236, 239, 239, 241, 242, 246, 247, 248, 250, 254, 263, 263, 263, 270], "H": [65, 65, 65, 91, 91, 91, 114, 114, 114, 129, 129, 129, 137, 137, 137, 158, 158, 158, 164, 176, 176, 177, 177, 177, 196, 196, 210, 210, 210, 220, 220, 220, 221, 221, 221, 223, 227, 227, 231, 231, 231, 243, 246, 246, 246, 257, 257, 257, 258, 258, 288]}, "dispersion_cm-1": {"(ζ, 0, 0)": {"ζ = 0": [0, 0, 0, 69, 69, 69, 123, 123, 123, 125, 137, 137, 137, 155, 155, 155, 166, 166, 166, 166, 166, 193, 193, 193, 195, 195, 206, 206, 206, 214, 214, 214, 214, 231, 231, 231, 236, 236, 236, 237, 241, 241, 241, 254, 254, 254, 256, 256, 260, 260, 260], "ζ = 1/2*": [54, 56, 70, 75, 76, 104, 108, 113, 118, 121, 129, 134, 143, 148, 149, 150, 156, 162, 166, 169, 169, 181, 191, 192, 194, 198, 203, 205, 208, 216, 218, 220, 220, 221, 224, 225, 230, 233, 237, 237, 238, 240, 244, 249, 250, 252, 254, 257, 262, 263, 275], "ζ = 1": [65, 65, 65, 91, 91, 91, 114, 114, 114, 129, 129, 129, 137, 137, 137, 158, 158, 158, 164, 176, 176, 177, 177, 177, 196, 196, 210, 210, 210, 220, 220, 220, 221, 221, 221, 223, 227, 227, 231, 231, 231, 243, 246, 246, 246, 257, 257, 257, 258, 258, 288]}, "(ζ, ζ, 0)": {"ζ = 0": [0, 0, 0, 69, 69, 69, 123, 123, 123, 125, 137, 137, 137, 155, 155, 155, 166, 166, 166, 166, 166, 193, 193, 193, 195, 195, 206, 206, 206, 214, 214, 214, 214, 231, 231, 231, 236, 236, 236, 237, 241, 241, 241, 254, 254, 254, 256, 256, 260, 260, 260], "ζ = 1/4*": [43, 46, 66, 70, 75, 85, 113, 118, 120, 121, 134, 137, 143, 148, 149, 155, 157, 159, 163, 174, 180, 182, 183, 191, 198, 199, 201, 203, 207, 209, 219, 220, 220, 225, 226, 231, 232, 234, 237, 238, 240, 243, 245, 247, 248, 252, 256, 260, 260, 264, 266], "ζ = 1/2": [58, 70, 76, 86, 87, 96, 102, 115, 116, 131, 132, 140, 140, 141, 145, 153, 154, 163, 164, 166, 171, 176, 179, 193, 198, 202, 202, 205, 205, 209, 216, 220, 220, 221, 222, 229, 229, 236, 239, 239, 241, 242, 246, 247, 248, 250, 254, 263, 263, 263, 270]}, "(ζ, ζ, ζ)": {"ζ = 0": [0, 0, 0, 69, 69, 69, 123, 123, 123, 125, 137, 137, 137, 155, 155, 155, 166, 166, 166, 166, 166, 193, 193, 193, 195, 195, 206, 206, 206, 214, 214, 214, 214, 231, 231, 231, 236, 236, 236, 237, 241, 241, 241, 254, 254, 254, 256, 256, 260, 260, 260], "ζ = 1/2*": [72, 72, 72, 96, 96, 109, 109, 109, 123, 123, 123, 131, 141, 141, 141, 153, 167, 167, 167, 175, 175, 176, 176, 176, 192, 192, 192, 207, 207, 207, 220, 220, 220, 222, 222, 229, 238, 238, 238, 243, 243, 243, 248, 248, 248, 250, 250, 257, 266, 266, 266], "ζ = 1": [65, 65, 65, 91, 91, 91, 114, 114, 114, 129, 129, 129, 137, 137, 137, 158, 158, 158, 164, 176, 176, 177, 177, 177, 196, 196, 210, 210, 210, 220, 220, 220, 221, 221, 221, 223, 227, 227, 231, 231, 231, 243, 246, 246, 246, 257, 257, 257, 258, 258, 288]}}, "density_of_states": {"bin_width_cm-1": 20, "percent_of_modes": [0, 0, 1, 6, 4, 6, 7, 9, 10, 8, 12, 17, 15, 6, 0]}, "mean_frequency_cm-1": 185, "mean_frequency_by_element_cm-1": {"La": 76, "Ru": 199, "As": 189}, "debye_temperature_of_the_mean_frequency_K": 354, "widest_gap_cm-1": 0, "zero_point_energy_meV_per_atom": 34.3, "vibrational_free_energy_meV_per_atom": {"50 K": 34, "100 K": 31, "200 K": 15, "298 K": -11, "600 K": -136, "1000 K": -359}, "vibrational_entropy_J_per_K_mol_atoms": {"50 K": 2.2, "100 K": 8.8, "200 K": 21.5, "298 K": 30.4, "600 K": 47.2, "1000 K": 59.8}, "isochoric_heat_capacity_J_per_K_mol_atoms": {"50 K": 5.2, "100 K": 14.3, "200 K": 21.4, "298 K": 23.2, "600 K": 24.5, "1000 K": 24.8}, "isochoric_specific_heat_at_298_K_J_per_g_K": 0.274, "mean_on_site_force_constant_N_per_m": {"La": 53, "Ru": 255, "As": 170}, "rms_displacement_along_one_axis_at_298_K_Å": {"La": 0.105, "Ru": 0.056, "As": 0.065}, "rms_displacement_along_one_axis_at_0_K_Å": {"La": 0.042, "Ru": 0.031, "As": 0.037}}, "measured": ["Measured: Debye temperature 355 K (polycrystal, calorimetric, relaxation calorimetry)."], "structure": {"cell": {"a": 8.545}, "sites": [["La", "2a", 0, 0, 0], ["Ru", "8c", 0.25, 0.25, 0.25], ["As", "24g", 0, 0.15, 0.3502]], "relaxed_in": "r²SCAN", "starting_structure": "a calculated one from the Open Quantum Materials Database"}, "ground_state": {"method": "r²SCAN", "program": "dft", "energy_above_hull_meV_per_atom": 0, "magnetic_order": "none"}, "notes_on_the_results": {"notes": ["The zone's boundary is listed only where a wave doubles the cell. The softest mode there has 80% of its kinetic energy on La and 18% on As, and moves the atoms mostly across the wavevector. La moves furthest.", "The spectrum has no gap wider than 6 cm⁻¹."]}, "run_times": {"this_property": ["r²SCAN single point (17 atoms, 256 k-points): 16 s on 4 vCPUs (AMD EPYC).", "r²SCAN single point, 24 runs: from 49 s (17 atoms, 256 k-points) to 3.5 min (34 atoms, 128 k-points) on 16 vCPUs, summing to 40 min.", "phonopy, phonon spectrum and thermal properties from given force constants (17 atoms): 2 s on 4 vCPUs (Intel Xeon).", "phonopy, phonon density of states from given force constants (17 atoms): 2 s on 4 vCPUs (Intel Xeon).", "phonopy, phonon dispersion from given force constants (17 atoms): 2 s on 4 vCPUs (Intel Xeon).", "Together these used 11 vCPU-hours."]}}